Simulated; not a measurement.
{"formula": "Gd3RhAl3Ge2", "space_group": "P-62m", "property": "Bader charges", "method": {"name": "r²SCAN, with Bader's analysis of the density", "program": "our DFT code", "known_error": "In our tests on over 100 crystals, our DFT code's and VASP's mean charges of an element differed by 0.01 e in the median, and by about 0.3 e at most, in perchlorates, where our DFT code's match a calculation with all the electrons."}, "notes": ["A Bader charge is not an oxidation state: in a salt it's usually smaller, and in an alloy it also counts how the atoms share the space.", "Our own script averages the atoms' charges, and gives any maximum of the density on a bond between two like atoms of a non-metal or metalloid to those atoms.", "Electrons between the atoms, as in an electride, count as an atom's unless the density has a maximum there.", "The remaining notes are on the crystal's structure and ground state.", "r²SCAN can choose the wrong magnetic order in a metal."], "caution": "The crystal's structure or ground state is in some doubt; see the notes after the results.", "structure": {"cell": {"a": 7.005, "c": 4.257}, "sites": [["Gd", "3f", 0.4126, 0, 0], ["Rh", "1a", 0, 0, 0], ["Al", "3g", 0.7727, 0, 0.5], ["Ge", "2d", "1/3", "2/3", 0.5]], "relaxed_in": "r²SCAN", "starting_structure": "a calculated one from the Open Quantum Materials Database"}, "values": {"mean_charges_e": {"Gd": 1.44, "Rh": -3.22, "Al": 1.01, "Ge": -2.06}, "mean_basin_volumes_Å3": {"Gd": 17.9, "Rh": 31.5, "Al": 12.6, "Ge": 29.0}}, "ground_state": {"method": "r²SCAN", "program": "our DFT code", "energy_above_hull_meV_per_atom": 0, "magnetic_order": "ferromagnetic", "kind_of_order_is_decided_in_this_method": false}, "notes_on_the_results": {"notes": ["The remaining notes are on the crystal's structure and ground state.", "The magnetic order is undecided, since the lowest states are too close to rank with confidence."]}, "run_times": {"this_property": ["Our DFT code, r²SCAN single point with Bader charges (9 atoms, 576 k-points, spin-polarised): 4.9 min on 4 vCPUs (Intel Xeon)."]}}